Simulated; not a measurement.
{"formula": "Fe3Ni6Ge", "space_group": "P2_1/m", "property": "magnetic ground state among collinear orders", "method": {"name": "r²SCAN", "program": "dft", "known_error": "On metals of V to Ni other than oxides and halides in our tests, it told rightly whether a magnet has a net moment or is an antiferromagnet in 82 of 96, made strong magnets' net moments 14% too large on average, and gave moments to 13 of 22 that have no magnetic order. Its competing phases and elements may have used any of our builds. Put on one zero, their energies agreed within 0.13 meV per atom in nine of ten, but about one magnetic run in fifty ended in another state."}, "notes": ["The moments are spins alone, and a site's is that within a sphere whose radius is about 0.4 of its atom's shortest bond.", "A label such as Fe1 counts that element's sites, in the structure's order.", "Moments that are too large can reverse the polarisation's sign, as they do in iron.", "r²SCAN puts the magnetic metals Cr, Fe and Co too low in energy beside many of their compounds, so one that has been made can seem unstable, most of all where that element is among its competing phases.", "In our tests r²SCAN made most magnetic metals' net moments too large, a few by over half. A weak moment can be several times too large, and even a large one may not be real."], "caution": "Some of these results are doubtful; see the notes after them.", "values": {"magnetic_order": "ferromagnetic", "kind_of_order_is_decided_in_this_method": true, "net_moment_μB_per_formula_unit": 12.08, "magnetisation_T": 1.25, "site_moments_μB": {"Fe1": 3.02, "Fe2": 3.1, "Fe3": 2.99, "Ni1": 0.7, "Ni2": 0.47, "Ni3": 0.64, "Ni4": 0.56, "Ni5": 0.49, "Ni6": 0.8}, "spin_polarisation_at_fermi_level_percent": -53, "list_of_orders": [{"order": "parallel spins", "energy_meV_per_magnetic_atom": 0}, {"order": "spins opposed in none of the Fe1–Fe3 pairs at 2.50 Å, none of the Fe1–Fe1 pairs at 2.55 Å, none of the Fe2–Fe3 pairs at 3.55 Å and all of the Fe2–Fe2 pairs at 4.35 Å", "energy_meV_per_magnetic_atom": 14.0}, {"order": "spins opposed in none of the Fe1–Fe3 pairs at 2.50 Å, none of the Fe1–Fe1 pairs at 2.55 Å, half of the Fe2–Fe3 pairs at 3.55 Å and half of the Fe2–Fe2 pairs at 4.35 Å", "energy_meV_per_magnetic_atom": 32}, {"order": "spins opposed in all of the Fe1–Fe3 pairs at 2.50 Å, none of the Fe1–Fe1 pairs at 2.55 Å, none of the Fe2–Fe3 pairs at 3.55 Å and none of the Fe2–Fe2 pairs at 4.35 Å", "energy_meV_per_magnetic_atom": 103}]}, "structure": {"cell": {"a": 7.886, "b": 3.564, "c": 8.005, "beta": 91.27}, "sites": [["Fe", "2e", 0.0543, 0.25, 0.4005], ["Fe", "2e", 0.2485, 0.25, 0.0026], ["Fe", "2e", 0.8473, 0.25, 0.7941], ["Ni", "2e", 0.1418, 0.25, 0.7031], ["Ni", "2e", 0.3621, 0.25, 0.3069], ["Ni", "2e", 0.5516, 0.25, 0.9024], ["Ni", "2e", 0.6591, 0.25, 0.1868], ["Ni", "2e", 0.7424, 0.25, 0.4938], ["Ni", "2e", 0.9522, 0.25, 0.0996], ["Ge", "2e", 0.4354, 0.25, 0.6246]], "relaxed_in": "r²SCAN", "starting_structure": "a calculated one from the Alexandria database"}, "ground_state": {"method": "r²SCAN", "program": "dft", "energy_above_hull_meV_per_atom": 44}, "notes_on_the_results": {"notes": ["By their coarse meshes of k-points, the list's energies can be several meV off.", "The polarisation is averaged over about 0.1 eV, and is negative since it favours the minority spin.", "This is the lowest state found from 37 collinear starts. The list's distances and energies, per magnetic atom, are from rougher runs with fewer k-points, on the structure relaxed from parallel spins. With the two compared states relaxed and with the full k-points, the best other state lies 13.7 meV per magnetic atom higher. The list leaves out further states, from +37 up. The atoms that count as magnetic here are all of the Fe and 2/3 of the Ni."]}}